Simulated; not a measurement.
{"formula": "Y6Fe2Bi", "space_group": "Immm", "property": "orbital make-up of the electronic states", "method": {"name": "r²SCAN, with Löwdin's projections of the states", "program": "our DFT code", "known_error": "In our tests on 61 crystals, our DFT code and VASP agreed within 0.05 eV on a centre and 1 point on a share nine times in ten, but another choice of orbitals often changes a share by 10 to 60% of itself, and typically moves a centre by 0.1 eV, or by 0.3 for an early metal's d and 0.7 for a metal's p."}, "notes": ["Our DFT code projects the states on free atoms' orbitals, made orthogonal by Löwdin's method, and our own script averages over energy, so counts and shares are approximate.", "A shell's centre is the mean energy of the middle 80% of its filled states, over all its element's atoms, and its marks are the means around their 10% and 90% points. Its count includes its share of the bonds, so a formally empty shell has one too.", "Energies are from the Fermi level, and states are counted down to −12 eV, or −17 for Y 4d, Bi 6s and Bi 6p. A shell may have gaps between its marks, so its centre is a mean and needn't be a level. Weight in a distant band can pull a mark far out, and the centre too.", "Densities of states are of both spins, and are converged to about 5%, except beside narrow peaks and in dips. Those at the Fermi level are averaged over about 0.1 eV, so beside a steep edge they take in its tail.", "The rest of the states lies in shells that aren't named, such as most elements' outer s, or in no orbital, as between the atoms. Most metals' empty p shells aren't projected on, so their neighbours' counts and shares take in part of that weight.", "The d shell of Y is wide enough to take in part of the neighbours' states, so its weight in the filled states and at the Fermi level can be too high.", "These states are calculated without spin–orbit coupling, which would split Bi 6p.", "The remaining notes are on the crystal's structure and ground state.", "r²SCAN puts the magnetic metals Cr, Fe and Co too low in energy beside many of their compounds, so one that has been made can seem unstable, most of all where that element is among its competing phases.", "r²SCAN can give a metal moments that are too large, or that the real one lacks, and can choose the wrong order."], "structure": {"cell": {"a": 9.709, "b": 9.829, "c": 10.206}, "sites": [["Y", "8l", 0, 0.2828, 0.2297], ["Y", "8m", 0.1991, 0, 0.1857], ["Y", "8n", 0.2855, 0.315, 0], ["Fe", "4g", 0, 0.1135, 0], ["Fe", "4i", 0, 0, 0.3919], ["Bi", "2b", 0, 0.5, 0.5], ["Bi", "2d", 0.5, 0, 0.5]], "relaxed_in": "r²SCAN", "starting_structure": "a calculated one from the Alexandria database"}, "values": {"filled_shells": {"Y 4d": {"electrons_per_atom": 2.1, "centre_eV": -1.48, "lower_mark_eV": -3.5, "upper_mark_eV": -0.3}, "Fe 3d": {"electrons_per_atom": 6.8, "centre_eV": -2.25, "lower_mark_eV": -3.5, "upper_mark_eV": -0.7}, "Bi 6s": {"electrons_per_atom": 1.6, "centre_eV": -11.48, "lower_mark_eV": -11.6, "upper_mark_eV": -10.3}, "Bi 6p": {"electrons_per_atom": 3.8, "centre_eV": -3.15, "lower_mark_eV": -4.2, "upper_mark_eV": -1.6}}, "states_at_the_fermi_level_per_eV_per_atom": 0.63, "mean_states_per_eV_per_atom_in_ranges_from_the_fermi_level": {"−1.5 to 0 eV": 0.94, "−0.3 to 0 eV": 0.78, "0 to 0.3 eV": 0.65, "0 to 1.5 eV": 1.27}, "shares_at_the_fermi_level_percent": {"Y 4d": 65, "Fe 3d": 18, "Bi 6p": 2, "the rest": 14}, "states_at_the_fermi_level_per_eV_per_atom_of_its_element": {"Y 4d": 0.61, "Fe 3d": 0.51, "Bi 6s": 0.022, "Bi 6p": 0.1}}, "ground_state": {"method": "r²SCAN", "program": "our DFT code", "energy_above_hull_meV_per_atom": 88, "magnetic_order": "ferromagnetic"}, "notes_on_the_results": {"notes": ["Within 1.5 eV of the Fermi level the density of states, per eV and atom and averaged over about 0.1 eV, is highest (1.58) at +1.40 eV. Within 1.5 eV of the Fermi level it is lowest (0.52) at +0.10 eV."]}, "run_times": {"this_property": ["Our DFT code, r²SCAN single point with density of states (18 atoms, 5×5×5 k-mesh, 10×10×10 k-mesh for the density of states, spin-polarised): 3.4 min on 16 vCPUs (AMD EPYC)."]}}